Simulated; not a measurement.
{"series": "H that takes the H off one passivated site (at H114, a dangling bond on In, backed by two P and one O) in a stack of Al₂O₃ on In-terminated InP(001), by that H", "what_changes": "that H", "about": "These values are gathered from the members' own records, and the series may have further members that aren't given here. A pair of members is compared in the methods that have both. The methods disagree on it if two put it in opposite orders, each by more than any stated margin, and it's otherwise too close to tell if one is within that margin. Signs are counted likewise. A percentage is null where the mean size is within the margin. Agreement between methods doesn't show that they're right.", "quantities": [{"quantity": "the barrier from the start, in eV", "methods_and_checks": ["Plane-wave PAW DFT, with waves that fade out about a cutoff of 510 eV and end at 561, the one k-point (¼, ¼, ¼) and 0.01 eV of Gaussian smearing. A learned potential proposed each route, and r²SCAN and HSE06 each relaxed its ends and its elastic band, unless a member's note says otherwise. The other hybrids are single points on HSE06's path, and the other functionals on r²SCAN's. Each member has its own lowest route, so the partner atoms can differ, as well as what the series changes. A route has a start and an end. Each is this route's own local minimum, with the reactants or the products side by side, and their lowest form can lie well under it. A site alone was relaxed once from the clean stack's structure, with no search for lower forms. Against 10 measured activation energies of H₂'s reaction with dangling bonds and of the H's loss, with zero-point terms, HSE06 was 0.35 eV off on average (16% of their size). That missed our marks, but beat predicting no change between like cases. The others' mean misses were: HISS 0.36 eV (17%), r²SCAN 0.39 eV (18%). At the Si and Ge of a channel, its barriers counted from H₂ in the gas were on average 0.33 eV too low (21%), and its energies to free an H atom 0.48 eV too high (18%). Some of the measured barriers count from H₂ dissolved in the oxide, which could move that first error by 0.1 eV (6%) either way. Those are all in Si, SiGe, SiC or SiO₂, and no other material's, passivant's or step's energy was checked. For Al₂O₃ on In-terminated InP(001), the HSE06 barrier for electrons from the valence edge of InP into amorphous Al₂O₃, as a mean over its interfaces, is 0.16 eV (4%) over the median of 2 laboratories' measurements, which span 0.6 eV. On Al₂O₃ on In-terminated InP(001): The disorder of so small a cell leaves a built-in field of about 0.5 V/nm in the film, in HSE06, which shifts its levels with depth."], "members": [{"member": "H in a bond of the channel, with the charge +1", "note": "The step is In–H + H in a bond of the channel → bare In + H₂, in a cell of charge +1. In HSE06 and r²SCAN H264 starts on P96 alone, and not midway in a bond. In HSE06 and r²SCAN the program warned that an end may lie above its minimum, which would make the barrier from it too low. In r²SCAN the path dips at least 0.06 eV under its start on that side of the top, so the barrier from that dip is higher.", "HSE06": 1.32, "HISS": 1.61, "r²SCAN": 1.16}, {"member": "H in a bond of the channel, with the charge −1", "note": "The step is In–H + H in a bond of the channel → bare In + H₂, in a cell of charge −1. In HSE06 and r²SCAN H264 starts on P96 alone, and not midway in a bond.", "HSE06": 0.95, "HISS": 1.18, "r²SCAN": 0.8}], "agreement": {"margin": 0.05, "all methods": {"on_each_member's_sign": {"agree": 2, "disagree": 0}, "on_each_pair's_order": {"agree": 1, "disagree": 0}}, "HISS against HSE06": {"on_each_member's_sign": {"agree": 2, "disagree": 0}, "on_each_pair's_order": {"agree": 1, "disagree": 0}, "mean_difference": 0.26, "mean_absolute_difference_as_percent_of_the_mean_size": 22.9, "mean_absolute_difference_in_changes_between_members_as_percent_of_their_mean_size": 16.2}, "r²SCAN against HSE06": {"on_each_member's_sign": {"agree": 2, "disagree": 0}, "on_each_pair's_order": {"agree": 1, "disagree": 0}, "mean_difference": -0.155, "mean_absolute_difference_as_percent_of_the_mean_size": 13.7, "mean_absolute_difference_in_changes_between_members_as_percent_of_their_mean_size": 2.7}}}, {"quantity": "the reverse barrier, in eV", "methods_and_checks": ["Plane-wave PAW DFT, with waves that fade out about a cutoff of 510 eV and end at 561, the one k-point (¼, ¼, ¼) and 0.01 eV of Gaussian smearing. A learned potential proposed each route, and r²SCAN and HSE06 each relaxed its ends and its elastic band, unless a member's note says otherwise. The other hybrids are single points on HSE06's path, and the other functionals on r²SCAN's. Each member has its own lowest route, so the partner atoms can differ, as well as what the series changes. A route has a start and an end. Each is this route's own local minimum, with the reactants or the products side by side, and their lowest form can lie well under it. A site alone was relaxed once from the clean stack's structure, with no search for lower forms. Against 10 measured activation energies of H₂'s reaction with dangling bonds and of the H's loss, with zero-point terms, HSE06 was 0.35 eV off on average (16% of their size). That missed our marks, but beat predicting no change between like cases. The others' mean misses were: HISS 0.36 eV (17%), r²SCAN 0.39 eV (18%). At the Si and Ge of a channel, its barriers counted from H₂ in the gas were on average 0.33 eV too low (21%), and its energies to free an H atom 0.48 eV too high (18%). Some of the measured barriers count from H₂ dissolved in the oxide, which could move that first error by 0.1 eV (6%) either way. Those are all in Si, SiGe, SiC or SiO₂, and no other material's, passivant's or step's energy was checked. For Al₂O₃ on In-terminated InP(001), the HSE06 barrier for electrons from the valence edge of InP into amorphous Al₂O₃, as a mean over its interfaces, is 0.16 eV (4%) over the median of 2 laboratories' measurements, which span 0.6 eV. On Al₂O₃ on In-terminated InP(001): The disorder of so small a cell leaves a built-in field of about 0.5 V/nm in the film, in HSE06, which shifts its levels with depth."], "members": [{"member": "H in a bond of the channel, with the charge +1", "note": "The step is In–H + H in a bond of the channel → bare In + H₂, in a cell of charge +1. In HSE06 and r²SCAN H264 starts on P96 alone, and not midway in a bond. In HSE06 and r²SCAN the program warned that an end may lie above its minimum, which would make the barrier from it too low. In r²SCAN the path dips at least 0.06 eV under its start on that side of the top, so the barrier from that dip is higher.", "HSE06": 1.18, "HISS": 1.31, "r²SCAN": 1.1}, {"member": "H in a bond of the channel, with the charge −1", "note": "The step is In–H + H in a bond of the channel → bare In + H₂, in a cell of charge −1. In HSE06 and r²SCAN H264 starts on P96 alone, and not midway in a bond.", "HSE06": 1.36, "HISS": 1.62, "r²SCAN": 1.22}], "agreement": {"margin": 0.05, "all methods": {"on_each_member's_sign": {"agree": 2, "disagree": 0}, "on_each_pair's_order": {"agree": 1, "disagree": 0}}, "HISS against HSE06": {"on_each_member's_sign": {"agree": 2, "disagree": 0}, "on_each_pair's_order": {"agree": 1, "disagree": 0}, "mean_difference": 0.195, "mean_absolute_difference_as_percent_of_the_mean_size": 15.4, "mean_absolute_difference_in_changes_between_members_as_percent_of_their_mean_size": 72.2}, "r²SCAN against HSE06": {"on_each_member's_sign": {"agree": 2, "disagree": 0}, "on_each_pair's_order": {"agree": 1, "disagree": 0}, "mean_difference": -0.11, "mean_absolute_difference_as_percent_of_the_mean_size": 8.7, "mean_absolute_difference_in_changes_between_members_as_percent_of_their_mean_size": 33.3}}}, {"quantity": "the reaction energy, in eV", "methods_and_checks": ["Plane-wave PAW DFT, with waves that fade out about a cutoff of 510 eV and end at 561, the one k-point (¼, ¼, ¼) and 0.01 eV of Gaussian smearing. A learned potential proposed each route, and r²SCAN and HSE06 each relaxed its ends and its elastic band, unless a member's note says otherwise. The other hybrids are single points on HSE06's path, and the other functionals on r²SCAN's. Each member has its own lowest route, so the partner atoms can differ, as well as what the series changes. A route has a start and an end. Each is this route's own local minimum, with the reactants or the products side by side, and their lowest form can lie well under it. A site alone was relaxed once from the clean stack's structure, with no search for lower forms. Against 10 measured activation energies of H₂'s reaction with dangling bonds and of the H's loss, with zero-point terms, HSE06 was 0.35 eV off on average (16% of their size). That missed our marks, but beat predicting no change between like cases. The others' mean misses were: HISS 0.36 eV (17%), r²SCAN 0.39 eV (18%). At the Si and Ge of a channel, its barriers counted from H₂ in the gas were on average 0.33 eV too low (21%), and its energies to free an H atom 0.48 eV too high (18%). Some of the measured barriers count from H₂ dissolved in the oxide, which could move that first error by 0.1 eV (6%) either way. Those are all in Si, SiGe, SiC or SiO₂, and no other material's, passivant's or step's energy was checked. For Al₂O₃ on In-terminated InP(001), the HSE06 barrier for electrons from the valence edge of InP into amorphous Al₂O₃, as a mean over its interfaces, is 0.16 eV (4%) over the median of 2 laboratories' measurements, which span 0.6 eV. On Al₂O₃ on In-terminated InP(001): The disorder of so small a cell leaves a built-in field of about 0.5 V/nm in the film, in HSE06, which shifts its levels with depth."], "members": [{"member": "H in a bond of the channel, with the charge +1", "note": "The step is In–H + H in a bond of the channel → bare In + H₂, in a cell of charge +1. In HSE06 and r²SCAN H264 starts on P96 alone, and not midway in a bond. In HSE06 and r²SCAN the program warned that an end may lie above its minimum, which would make the barrier from it too low. In r²SCAN the path dips at least 0.06 eV under its start on that side of the top, so the barrier from that dip is higher.", "HSE06": 0.14, "HISS": 0.3, "r²SCAN": 0.06}, {"member": "H in a bond of the channel, with the charge −1", "note": "The step is In–H + H in a bond of the channel → bare In + H₂, in a cell of charge −1. In HSE06 and r²SCAN H264 starts on P96 alone, and not midway in a bond.", "HSE06": -0.41, "HISS": -0.43, "r²SCAN": -0.42}, {"member": "a proton on an anion", "note": "The step is In–H + H on an anion → bare In + H₂, in a cell of charge +1. In HSE06 and r²SCAN the program warned that an end may lie above its minimum, which would make the barrier from it too low.", "HSE06": 0.27, "HISS": 0.36}], "agreement": {"margin": 0.05, "all methods": {"on_each_member's_sign": {"agree": 3, "disagree": 0}, "on_each_pair's_order": {"agree": 3, "disagree": 0}}, "HISS against HSE06": {"on_each_member's_sign": {"agree": 3, "disagree": 0}, "on_each_pair's_order": {"agree": 3, "disagree": 0}, "mean_difference": 0.0767, "mean_absolute_difference_as_percent_of_the_mean_size": 32.9, "mean_absolute_difference_in_changes_between_members_as_percent_of_their_mean_size": 26.5}, "r²SCAN against HSE06": {"on_each_member's_sign": {"agree": 2, "disagree": 0}, "on_each_pair's_order": {"agree": 1, "disagree": 0}, "mean_difference": -0.045, "mean_absolute_difference_as_percent_of_the_mean_size": 16.4, "mean_absolute_difference_in_changes_between_members_as_percent_of_their_mean_size": 12.7}}}]}